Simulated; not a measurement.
{"formula": "Zr4Co4Ge7", "space_group": "I4/mmm", "property": "orbital make-up of the electronic states", "method": {"name": "r²SCAN, with Löwdin's projections of the states", "program": "our DFT code", "known_error": "In our tests on 61 crystals, our DFT code and VASP agreed within 0.05 eV on a centre and 1 point on a share nine times in ten, but another choice of orbitals often changes a share by 10 to 60% of itself, and typically moves a centre by 0.1 eV, or by 0.3 for an early metal's d and 0.7 for a metal's p."}, "notes": ["Our DFT code projects the states on free atoms' orbitals, made orthogonal by Löwdin's method, and our own script averages over energy, so counts and shares are approximate.", "A shell's centre is the mean energy of the middle 80% of its filled states, over all its element's atoms, and its marks are the means around their 10% and 90% points. Its count includes its share of the bonds, so a formally empty shell has one too.", "Energies are from the Fermi level, and states are counted down to −12 eV, or −17 for Zr 4d, Ge 4s and Ge 4p. A shell may have gaps between its marks, so its centre is a mean and needn't be a level. Weight in a distant band can pull a mark far out, and the centre too.", "Densities of states are of both spins, and are converged to about 5%, except beside narrow peaks and in dips. Those at the Fermi level are averaged over about 0.1 eV, so beside a steep edge they take in its tail.", "The rest of the states lies in shells that aren't named, such as most elements' outer s, or in no orbital, as between the atoms. Most metals' empty p shells aren't projected on, so their neighbours' counts and shares take in part of that weight."], "caution": "The crystal's structure or ground state is in some doubt; see the notes after the results.", "values": {"filled_shells": {"Zr 4d": {"electrons_per_atom": 3.2, "centre_eV": -2.52, "lower_mark_eV": -7.0, "upper_mark_eV": -0.5}, "Co 3d": {"electrons_per_atom": 8.0, "centre_eV": -1.86, "lower_mark_eV": -3.8, "upper_mark_eV": -0.5}, "Ge 4s": {"electrons_per_atom": 1.4, "centre_eV": -9.28, "lower_mark_eV": -11.6, "upper_mark_eV": -5.0}, "Ge 4p": {"electrons_per_atom": 2.9, "centre_eV": -3.78, "lower_mark_eV": -7.6, "upper_mark_eV": -1.4}}, "states_at_the_fermi_level_per_eV_per_atom": 0.44, "mean_states_per_eV_per_atom_in_ranges_from_the_fermi_level": {"−1.5 to 0 eV": 0.86, "−0.3 to 0 eV": 0.52, "0 to 0.3 eV": 0.41, "0 to 1.5 eV": 0.49}, "shares_at_the_fermi_level_percent": {"Co 3d": 46, "Zr 4d": 35, "Ge 4p": 14, "Ge 4s": 2, "the rest": 4}, "states_at_the_fermi_level_per_eV_per_atom_of_its_element": {"Zr 4d": 0.57, "Co 3d": 0.76, "Ge 4s": 0.014, "Ge 4p": 0.13}}, "structure": {"cell": {"a": 13.169, "c": 5.237}, "sites": [["Zr", "8h", 0.361, 0.361, 0], ["Zr", "8i", 0.1967, 0, 0], ["Co", "16k", 0.1477, 0.6477, 0.25], ["Ge", "4e", 0, 0, 0.2503], ["Ge", "8h", 0.2082, 0.2082, 0], ["Ge", "8i", 0.4065, 0, 0], ["Ge", "8j", 0.2069, 0.5, 0]], "relaxed_in": "r²SCAN", "starting_structure": "a calculated one from the Materials Project"}, "ground_state": {"method": "r²SCAN", "program": "our DFT code", "energy_above_hull_meV_per_atom": 0, "magnetic_order": "antiferromagnetic"}, "notes_on_the_results": {"notes": ["Within 1.5 eV of the Fermi level the density of states, per eV and atom and averaged over about 0.1 eV, is highest (1.14) at −0.60 eV. Within 1.5 eV of the Fermi level it is lowest (0.40) at +0.15 eV.", "The remaining notes are on the crystal's structure and ground state.", "DFT often gives a metal weak moments that the real one lacks, so this one's may not be real."]}, "run_times": {"this_property": ["Our DFT code, r²SCAN single point with density of states (30 atoms, 7×7×7 k-mesh, 14×14×14 k-mesh for the density of states, spin-polarised): 14 min on 16 vCPUs (AMD EPYC)."]}}